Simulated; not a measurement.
{"formula": "KMnBr2F", "space_group": "P4/mmm", "property": "relaxed structure and formation energy", "method": {"name": "r²SCAN+U+rVV10 (U = 1.7 eV on Mn)", "program": "dft", "known_error": "On oxides and halides with a U in our tests, it missed measured formation enthalpies by 0.03 eV per atom and volumes by 2% on average. Its competing phases and elements may have used any of our builds. Put on one zero, their energies agreed within 0.13 meV per atom in nine of ten, but about one magnetic run in fifty ended in another state."}, "notes": ["A learned potential took the relaxation's first steps, and DFT finished it. No distortion of lower symmetry was looked for, except any that an order of spins or orbitals brings, so the crystal may be unstable against one.", "The hull is built from a list of measured and predicted phases of these elements, in the same method. Most of those were relaxed by a learned potential and then loosely by DFT, which in a few left the potential's cell as it was.", "The energies of the metals with a U, and of O₂, F₂ and Cl₂, each have a shift that is fitted to measured formation enthalpies.", "In our tests on fluorides of Cr and Co, the method favoured the metal's higher valence by about 0.2 eV per metal atom, which bears on the energy above the hull.", "The formation energy is relative to bcc K, Mn's fitted energy, solid Br₂ and F₂'s fitted energy.", "Our list of phases has no other structure of this formula, so none was compared.", "Its gap is called direct or indirect in the zone of the magnetic cell, which is twice as large as the crystal's primitive cell and folds its bands.", "In our tests on five chlorides and bromides, the gap in r²SCAN with a U was up to 1.5 eV too narrow. We have tested no fluoride, whose gap may be several eV too narrow.", "r²SCAN+U+rVV10 can choose the wrong magnetic order, or give one to a crystal that really has none."], "values": {"formation_energy_eV_per_atom": -2.039, "energy_above_hull_meV_per_atom": 27, "band_gap_eV": 4.25, "gap_is_direct": false, "least_direct_gap_eV": 4.45, "density_g_per_cm3": 3.76, "volume_Å3_per_atom": 24.08, "magnetic_order": "antiferromagnetic", "kind_of_order_is_decided_in_this_method": true, "net_moment_μB_per_formula_unit": 0.0, "dimensions_of_bonding": 3, "is_polar": false, "nearest_neighbours_Å": {"Mn–F": 2.02, "Mn–Br": 2.73, "K–Br": 3.4}, "neighbours": {"K": "8 Br at 3.40 Å [KBr₈ cube]", "Mn": "2 F at 2.02 Å (180° apart) and 4 Br at 2.73 Å [MnF₂Br₄ octahedron]", "Br": "2 Mn at 2.73 Å (180° apart) and 4 K at 3.40 Å", "F": "2 Mn at 2.02 Å (180° apart)"}, "lowest_mixture_of_other_formulas": [{"formula": "K4MnBr6", "space_group": "R-3c", "share_of_atoms": 0.367, "formation_energy_eV_per_atom": -1.795, "structure_is_from": "the Materials Project"}, {"formula": "KMnBr3", "space_group": "Pnma", "share_of_atoms": 0.333, "formation_energy_eV_per_atom": -1.572, "structure_is_from": "the Materials Project"}, {"formula": "MnF2", "space_group": "Pbcn", "share_of_atoms": 0.3, "formation_energy_eV_per_atom": -2.944, "structure_is_from": "the Materials Project"}], "energy_above_that_mixture_meV_per_atom": 27}, "structure": {"cell": {"a": 5.455, "c": 4.046}, "sites": [["K", "1a", 0, 0, 0], ["Mn", "1d", 0.5, 0.5, 0.5], ["Br", "2e", 0, 0.5, 0.5], ["F", "1c", 0.5, 0.5, 0]], "relaxed_in": "r²SCAN+U+rVV10 (U = 1.7 eV on Mn)", "before_relaxation": {"source": "a calculated one from the Alexandria database", "space_group": "P4/mmm", "cell": {"a": 5.554, "c": 4.136}, "sites": [["K", "1a", 0, 0, 0], ["Mn", "1d", 0.5, 0.5, 0.5], ["Br", "2e", 0, 0.5, 0.5], ["F", "1c", 0.5, 0.5, 0]]}}, "notes_on_the_results": {"notes": ["Through its 4 Br and 2 F, Mn shares corners with 6 Mn (Mn–F/Br–Mn 180°). That count leaves out K.", "The MnF₂ in the mixture lies 3 meV per atom below its usual form, which is in space group P4_2/mnm (COD 9007535).", "Occupations of the d shells' natural orbitals, out of 1 for each spin, with U = 1.7 eV on Mn: Mn, majority 1.00 × 3, 0.99, 0.98 and minority 0.10, 0.08, 0.03 × 2, 0.02."]}, "run_times": {"relaxation_and_ground_state": ["The learned potential PET-OMat, first guess at the structure, which DFT may not use (5 atoms): 6 s on 4 vCPUs (AMD EPYC).", "r²SCAN+U+rVV10 single point, 12 runs (spin-polarised): from 7 s (5 atoms, 72 k-points, light settings) to 18 s (10 atoms, 192 k-points) on 4 vCPUs (Intel Xeon), summing to 2.2 min.", "r²SCAN+U+rVV10 relaxation (5 atoms, 72 k-points, spin-polarised, 5 steps): 12 s on 4 vCPUs (Intel Xeon).", "r²SCAN+U+rVV10 single point with band energies, 2 runs (10 atoms, 192 k-points, spin-polarised): 10 s (bands at 20 k-points) and 15 s (bands at 35 k-points) on 16 vCPUs (Intel Xeon).", "Together these used 17 vCPU-minutes."]}}